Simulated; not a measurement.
{"step": "Al(CH3CH(CH2)CH3)3Cl* → Al(CH3CH(CH2)CH3)3* + Cl*", "abbreviations": {"CH3CH(CH2)CH3": "isobutyl, C4H9"}, "face": "Al₃Ti(110)", "about": "Part of a network of reactions for the thermal atomic layer deposition of Al3Ti on itself. The slab was cut from the crystal at rev-vdW-DF2's lattice (a = 3.833, c = 8.610 Å), and is 8.1 Å thick, with its lowest 57% of atoms held and Al outermost. In rev-vdW-DF2 it had the lowest surface energy of 23 endings of 9 low-index faces that aren't polar, each in its smallest cell, at chemical potentials midway between those of the film's equilibria with its two neighbouring solids. In rev-vdW-DF2's tests of this slab with Cl, CO and an adatom, a finer k-mesh than the energies' moved an energy of adsorption by up to 0.03 eV (1.9%), a wider cell (where the site was the same) by 0.007 eV (0.5%), and more held layers by 0.07 eV (4.5%), where the percentages are of those energies' mean size.", "method": "Plane-wave PAW DFT in our DFT code. rev-vdW-DF2 made the structures and vibrations, from starts that learned potentials proposed, and r²SCAN+rVV10, optB88-vdW and RPBE are single points on those structures. optB88-vdW is close kin to rev-vdW-DF2, so their agreement shows little, and RPBE has no dispersion, so it binds large fragments too weakly. A star marks what is adsorbed. Each fragment is alone in its cell on a clean face, where a film that grows is crowded and rough. Energies are electronic, with no zero-point energy unless they say so. The slab is Al88Ti24, with its lowest 64 atoms held, in a cell of 1.87 nm² by 27.5 Å, with a dipole correction. Its k-mesh is 2×2 shifted for structures and 2×2 shifted for energies, which are extrapolated from a Gaussian smearing of 0.2 eV. Each energy had a search for lower electronic states. rev-vdW-DF2's also tested for a magnet, and the other methods have spin only where it found one. Wavenumbers are with the slab held still, so by the reduced mass the stretch of a bond to one of its atoms is too low, by up to about half where that atom is much the lighter. Reactants and products are each at their lowest found, and apart, from runs that aren't among those timed here. For a metal complex that any cycle doses, a whole silane, H2, O2, O3 and N2O, that is only among the forms in which it lands from the gas. Atoms count as bonded within 1.22 times the sum of their covalent radii plus 0.1 Å, and hollows of different stacking aren't told apart.", "search": "The learned potential PET-MAD began 18 scans and 40 guesses with the bonds half made, and refined the lowest, which it also tried at 24 other places. Another learned potential climbed from 32 copies of the lowest tops. DFT tried 2 of the lowest paths, and a lower one may exist. Moves between sites and conformers are taken to be faster than the step. One calculator jumped between all these structures, which is the likely cause of any warning on its trajectory's energy.", "known_errors": ["Against 15 barriers of small molecules on Ru, Rh, Ir and NiAl, derived from measurements (three are those of functionals that match molecular beams, one of them RPBE), the mean absolute error was 0.41 eV (46% of the mean size) in rev-vdW-DF2, 0.50 (55%) in r²SCAN+rVV10, 0.35 (39%) in optB88-vdW and 0.16 (18%) in RPBE. On average rev-vdW-DF2 put the 7 from the gas 0.56 eV (77%) too low, the 5 splittings on the surface 0.29 eV (31%) too low and the 3 recombinations 0.28 eV (22%) too high. In rev-vdW-DF2, 29 differences between them of over 0.2 eV (0.87 on average) were 58% off, and 86% had the right sign. So rev-vdW-DF2 missed our pass mark (0.2 eV and 25%, with differences under 50% off and 85% right in sign). RPBE met it. Trends between faces are barely tested. No measured case had a halogen, a precursor or a large ligand, or was on Mo or a silicide.", "In all 26 whole reactions that were checked against tabulated enthalpies (of metal halides, carbonyls and RuO₄), all four methods put the way from the gaseous precursor to the film too far uphill, by a mean 1.6 to 1.9 eV a molecule (47% to 57% of the mean size). Their spread doesn't show this error, and how it's shared among the steps is unknown.", "A random 162 steps were searched again on PET-MAD alone, about three times as hard and from another seed. In rev-vdW-DF2 its top was over 0.1 eV lower (about 14% of a typical barrier) in 24, and that much higher in 11. Only 10 of the lower ones were converged saddles that lead to the products, and those were at most 0.5 eV lower.", "As a test of the program alone, VASP made r²SCAN+rVV10 single points on the same structures for 1099 steps of smaller fragments without spin. Its barriers differed from our DFT code's by a mean 0.004 eV (0.6% of their mean size), and by at most 0.03."], "outcome": "On the lowest proposed path DFT couldn't converge this step's saddle, so the barrier is only an estimate, which may be too high or too low. The top is no stationary point: DFT relaxed it with its reacting coordinates held where PET-MAD's path was highest, and with springs on any other bond within the adsorbate that was about to part. ", "reaction_energy_eV": {"rev-vdW-DF2": 0.08, "r²SCAN+rVV10": 0.04, "optB88-vdW": 0.2, "RPBE": 0.31, "range": "0.27 eV, 171% of their mean size (0.16 eV without RPBE)", "signs": "agree"}, "in_rev-vdW-DF2": {"apart": {"Al(CH3CH(CH2)CH3)3Cl*": "Cl to 1 Al", "Al(CH3CH(CH2)CH3)3*": "Al to 2 Al; C to 1 Al", "Cl*": "Cl to 2 Al"}, "at_the_top": {"bonds_to_the_slab_Å": {"Cl41–Al(s)": [2.38, 2.42]}, "own_bonds_Å": {"Al1–C2": 2.0, "C2–C5": 1.54, "C5–C7": 1.53, "C5–C11": 1.53, "Al1–C15": 1.99, "C15–C18": 1.54, "C18–C20": 1.53, "C18–C24": 1.53, "Al1–C28": 1.99, "C28–C31": 1.54, "C31–C33": 1.53, "C31–C37": 1.53}, "bader_charge_e": -1.0, "bader_charges_e": {"Al1": 2.21, "C2": -0.68, "C5": 0.08, "C7": 0.02, "C11": 0.02, "C15": -0.69, "C18": 0.1, "C20": 0.02, "C24": 0.02, "C28": -0.68, "C31": 0.09, "C33": 0.01, "C37": 0.02, "Cl41": -0.88}, "work_function_eV": {"clean": 4.31, "with_it": 4.21}, "largest_move_of_a_slab_atom_Å": 0.08}}, "notes": ["Whatever has over nine atoms other than H is in a wider cell than the rest. Each energy is taken against its own cell's clean slab."], "run_times": ["a search for a fragment's poses with the learned potential PET-MAD (153 atoms): 1,207 s on 16 vCPUs (AMD EPYC).", "a search for a step's saddles with the learned potential PET-MAD (153 atoms): 4,161 s on 16 vCPUs (Intel Xeon).", "rev-vdW-DF2 search for a saddle and its ends in our DFT code, with the learned potential PET-MAD choosing the steps, 2 runs (153 atoms): 304 to 8,132 s each on 16 vCPUs (AMD EPYC, Intel Xeon).", "rev-vdW-DF2 relaxation of a slab in our DFT code (112 atoms): 39 s on 16 vCPUs (AMD EPYC).", "rev-vdW-DF2 single point on a slab in our DFT code, with a search for lower electronic states, 3 runs (112 to 153 atoms): 21 to 298 s each on 16 vCPUs (AMD EPYC).", "r²SCAN+rVV10 single point on a slab in our DFT code, with a search for lower electronic states, 2 runs (112 to 153 atoms): 121 to 290 s each on 16 vCPUs (AMD EPYC, Intel Xeon).", "optB88-vdW single point on a slab in our DFT code, with a search for lower electronic states, 2 runs (112 to 153 atoms): 41 to 62 s each on 16 vCPUs (AMD EPYC).", "RPBE single point on a slab in our DFT code, with a search for lower electronic states, 2 runs (112 to 153 atoms): 27 to 59 s each on 16 vCPUs (AMD EPYC, Intel Xeon).", "searches for saddles and their ends with a learned potential, and not DFT (153 atoms): 20 s on one shared H100.", "rev-vdW-DF2 force constants of an adsorbate by finite differences in our DFT code, 7 runs (153 atoms): 692 to 1,872 s each on 16 vCPUs (AMD EPYC, Intel Xeon)."]}